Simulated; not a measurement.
{"formula": "MnMoO4", "space_group": "P2/c", "property": "relaxed structure and ground state", "method": {"name": "r²SCAN0", "program": "dft", "in_general": "The crystal is relaxed with density functional theory in a plane-wave PAW code, using r²SCAN0, a hybrid of r²SCAN with a quarter of exact exchange, with spin. DFT starts from a learned potential's guess (PET-MAD or PET-OMat) where that lies near the starting structure, and from the starting structure too where the guess goes far. A few collinear magnetic orders are tried wherever a moment survives, and the relaxation keeps the starting symmetry unless such an order lowers it. All this is at 0 K, for perfectly ordered crystals, without zero-point energy, spin–orbit coupling, a Hubbard U or long-range dispersion forces. Here r²SCAN relaxes each crystal first and searches its magnetic orders. r²SCAN0 then relaxes it again on a coarser k-mesh, and its energy is corrected to the usual mesh by the change that r²SCAN shows between the two. In HSE06, where we tested it, that leaves an error of about 2 meV per atom in an insulator, and up to 20 in a metal. Where both functionals give a crystal no moments and a gap of over 0.15 eV, and r²SCAN shows that the coarser mesh displaces its structure, that is corrected in the same way.", "caveats": ["This is the dense wolframite form. The usual form is in C2/m, and is calculated apart."]}, "values": {"volume_Å3_per_atom": 11.29, "density_g_per_cm3": 5.27, "formation_energy_eV_per_atom": -2.168, "band_gap_eV": 3.86, "least_direct_gap_eV": 4.02, "magnetic_order": "antiferromagnetic", "net_spin_moment_μB_per_formula_unit": 0.0, "largest_atomic_spin_moment_μB": 4.19}, "structure": {"cell": {"a": 4.798, "b": 5.744, "c": 4.918, "beta": 90.58}, "sites": [["Mn", "2e", 0, 0.1913, 0.25], ["Mo", "2f", 0.5, 0.6879, 0.25], ["O", "4g", 0.2516, 0.1253, 0.6028], ["O", "4g", 0.2887, 0.398, 0.0507]], "relaxed_in": "r²SCAN0", "starting_structure": "a calculated one from the Materials Project", "before_relaxation": {"space_group": "P2/c", "cell": {"a": 4.749, "b": 5.729, "c": 4.951, "beta": 90.59}, "sites": [["Mn", "2e", 0, 0.182, 0.25], ["Mo", "2f", 0.5, 0.6852, 0.25], ["O", "4g", 0.2451, 0.1232, 0.6006], ["O", "4g", 0.2846, 0.3942, 0.0577]]}}, "notes_on_the_results": {"notes": ["Relaxed MnMoO₄: space group P2/c, 12 atoms in the primitive cell, 11.29 Å³ per atom, 5.27 g/cm³", "Neighbours: Mn has 6 O (2 at 2.08, 2 at 2.14 and 2 at 2.30 Å) [MnO₆ octahedron, uneven bonds, angles 76 to 110°]. Mo has 6 O (2 at 1.75, 2 at 1.87 and 2 at 2.18 Å) [MoO₆ octahedron, uneven bonds, angles 72 to 105°]. O1 has 1 Mo at 1.75 Å and 2 Mn at 2.14 and 2.30 Å. O2 has 2 Mo at 1.87 and 2.18 Å and 1 Mn at 2.08 Å. The shortest Mo–Mo distance is 3.27 Å, Mn–Mn 3.30 Å and Mn–Mo 3.49 Å.", "Formation energy: −2.168 eV per atom, from antiferromagnetic δ-Mn (space group Im-3m, not its usual form), bcc Mo (space group Im-3m) and O₂ molecules.", "Magnetism: antiferromagnetic, with no net moment. Spins are parallel out to 4.32 Å, and opposed in all of the Mn–Mn pairs at 4.80 Å and in none at 4.92 Å. The spins form alternating (100) layers, 4.8 Å apart. The moments within atomic spheres, whose radii are about 0.4 of each atom's shortest bond and so grow with it, are Mn ±4.19 μB. r²SCAN searched the magnetic orders from 12 collinear starts, and its best with opposed spins was then relaxed in r²SCAN0, as were parallel spins. In r²SCAN0 it lies 10.6 meV per Mn below them. In r²SCAN itself, the best order with opposed spins lies 35 meV per Mn below parallel spins.", "r²SCAN had relaxed the crystal to 11.17 Å³ per atom.", "Band gap (r²SCAN0): 3.86 eV, indirect. The least direct gap is 4.02 eV. That is in the zone of the magnetic cell, which is twice as large as the crystal's primitive cell and folds its bands. On this structure r²SCAN's gap is 1.61 eV, and its least direct gap is 1.70 eV."]}, "run_times": {"this_calculation": ["r²SCAN single point, 21 runs (spin-polarised): from 6 s (12 atoms, 96 k-points, light settings) to 73 s (24 atoms, 144 k-points) on 4 vCPUs, summing to 7.6 min.", "r²SCAN single point, 2 runs (spin-polarised): 13 s (24 atoms, 144 k-points) and 18 s (12 atoms, 300 k-points) on 16 vCPUs (AMD EPYC).", "r²SCAN relaxation, 2 runs (spin-polarised): 39 s (24 atoms, 36 k-points, 6 steps) and 46 s (12 atoms, 72 k-points, 7 steps) on 4 vCPUs.", "r²SCAN relaxation (12 atoms, 150 k-points, spin-polarised, 2 steps): 3 s on one H100 GPU.", "r²SCAN0 single point, 2 runs (spin-polarised): 24 s (12 atoms, 48 k-points) and 51 s (24 atoms, 24 k-points) on 16 vCPUs (AMD EPYC).", "PBEsol+U single point, 2 runs (spin-polarised): 5 s (12 atoms, 3×3×3 k-mesh) and 9 s (24 atoms, 12 k-points) on 4 vCPUs (Intel Xeon 6975P-C).", "r²SCAN0 single point, 2 runs (spin-polarised): 1.9 min (12 atoms, 48 k-points) and 3.7 min (24 atoms, 24 k-points) on 16 vCPUs (Intel Xeon).", "r²SCAN0 relaxation, 2 runs (spin-polarised, 7 steps): 2.0 min (12 atoms, 48 k-points) and 4.2 min (24 atoms, 24 k-points) on 16 vCPUs (Intel Xeon).", "r²SCAN single point with band energies, 3 runs (24 atoms, 144 k-points, spin-polarised): from 20 s (bands at 30 k-points) to 34 s (bands at 94 k-points) on 16 vCPUs (AMD EPYC), summing to 80 s.", "r²SCAN0 single point with band energies (24 atoms, 30 k-points, bands at 4 k-points, spin-polarised): 67 s on 16 vCPUs (AMD EPYC).", "Together these used 4.9 vCPU-hours and 3 s of an H100."]}}